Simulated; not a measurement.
{"formula": "Ni2Cu6Au", "space_group": "R-3m", "property": "relaxed structure and formation energy", "method": {"name": "r²SCAN", "program": "dft", "known_error": "On alloys and other crystals with few anions or none in our tests, it missed measured formation enthalpies by 0.05 eV per atom and volumes by 1.5% on average. Its competing phases and elements may have used any of our builds. Put on one zero, their energies agreed within 0.13 meV per atom in nine of ten, but about one magnetic run in fifty ended in another state."}, "notes": ["A learned potential took the relaxation's first steps, and DFT finished it. No distortion of lower symmetry was looked for, except any that an order of spins or orbitals brings, so the crystal may be unstable against one.", "The values with spin–orbit coupling rest on a further run, with no atom moved. All the others leave it out.", "The hull is built from a list of measured and predicted phases of these elements, in the same method. Most of those were relaxed by a learned potential and then loosely by DFT, which in a few left the potential's cell as it was.", "In our tests the cohesive energies of 22 transition metals missed by 0.4 eV per atom on average, and a compound carries its elements' errors in proportion.", "The states at the Fermi level are averaged over about 0.1 eV.", "The formation energy is relative to ferromagnetic fcc Ni, fcc Cu and fcc Au.", "Our list of phases has no other structure of this formula, so none was compared."], "structure": {"cell": {"a": 7.105, "c": 7.438}, "sites": [["Ni", "6c", 0, 0, 0.1575], ["Cu", "18f", 0.3298, 0, 0], ["Au", "3b", 0, 0, 0.5]], "relaxed_in": "r²SCAN", "before_relaxation": {"source": "a calculated one from the Alexandria database", "space_group": "R-3m", "cell": {"a": 7.2, "c": 7.537}, "sites": [["Ni", "6c", 0, 0, 0.1576], ["Cu", "18f", 0.3299, 0, 0], ["Au", "3b", 0, 0, 0.5]]}}, "values": {"formation_energy_eV_per_atom": 0.102, "energy_above_hull_meV_per_atom": 120, "cohesive_energy_eV_per_atom": 3.91, "band_gap_eV": 0.0, "states_at_fermi_level_per_eV_per_atom": 0.41, "unenhanced_sommerfeld_coefficient_mJ_per_K2_per_mol_of_atoms": 0.97, "density_g_per_cm3": 10.66, "volume_Å3_per_atom": 12.04, "magnetic_order": "none", "formation_energy_with_spin_orbit_eV_per_atom": 0.095, "band_gap_with_spin_orbit_eV": 0.0, "states_at_fermi_level_with_spin_orbit_per_eV_per_atom": 0.42, "dimensions_of_bonding": 3, "is_polar": false, "nearest_neighbours_Å": {"Cu–Cu": 2.34, "Ni–Ni": 2.34, "Ni–Au": 2.55}, "neighbours": {"Ni": "1 Ni at 2.34 Å, 1 Au at 2.55 Å and 12 Cu (6 at 2.62 and 6 at 2.72 Å)", "Cu": "5 Cu (2 at 2.34, 1 at 2.42 and 2 at 2.48 Å), 4 Ni (2 at 2.62 and 2 at 2.72 Å) and 2 Au at 2.68 Å", "Au": "2 Ni at 2.55 Å and 12 Cu at 2.68 Å"}, "lowest_mixture_of_other_formulas": [{"formula": "Cu3Au", "space_group": "Pm-3m", "share_of_atoms": 0.444, "formation_energy_eV_per_atom": -0.041, "structure_is_from": "the Materials Project"}, {"formula": "Cu", "share_of_atoms": 0.333}, {"formula": "Ni", "share_of_atoms": 0.222}], "energy_above_that_mixture_meV_per_atom": 120}, "notes_on_the_results": {"notes": ["No lower state came from starting with parallel or opposed spins. The first, coarse run had moments, which died in the relaxation."]}, "run_times": {"relaxation_and_ground_state": ["The learned potential PET-OMat, first guess at the structure, which DFT may not use (9 atoms): 11 s on 4 vCPUs (AMD EPYC).", "r²SCAN single point, 9 runs (9 atoms): from 13 s (275 k-points, light settings) to 35 s (275 k-points, spin-polarised, light settings) on 4 vCPUs (Intel Xeon), summing to 3.5 min.", "r²SCAN single point, 4 runs (18 atoms, spin-polarised, light settings): from 13 s (175 k-points) to 44 s (216 k-points) on 16 vCPUs (Intel Xeon), summing to 2.0 min.", "r²SCAN relaxation, 3 runs (9 atoms, 5 steps): from 8 s (1,008 k-points) to 21 s (500 k-points, spin-polarised) on 16 vCPUs, summing to 45 s.", "r²SCAN single point with band energies (9 atoms, 432 k-points, bands at 226 k-points): 14 s on 16 vCPUs (Intel Xeon).", "r²SCAN single point with density of states (9 atoms, 160 k-points, 1,280-point k-mesh for the density of states): 25 s on 4 vCPUs (Intel Xeon).", "r²SCAN+SOC single point with density of states (9 atoms, 160 k-points, 1,280-point k-mesh for the density of states): 32 s on 16 vCPUs (Intel Xeon).", "Together these used 73 vCPU-minutes."]}}